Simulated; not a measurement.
{"formula": "RbCdInP2", "space_group": "C2/m", "property": "effective masses", "method": {"name": "r²SCAN+rVV10 without spin–orbit coupling or phonons, as the bare bands' conductivity masses, averaged over each edge's carriers at 300 K", "program": "The DFT code and BoltzTraP2 26.3.1", "known_error": "In our tests against HSE06 with spin–orbit coupling, r²SCAN's mean masses were 8% off for the electrons of 12 semiconductors and 13% off for the holes of nine, which were mostly too light."}, "notes": ["A carrier's mass is the harmonic mean over directions.", "The distance to the next band is the least at one k-point, among the states within 0.1 eV of the edge.", "Coordinates of k are in the reciprocal axes of the conventional cell."], "caution": "The crystal's structure or ground state is in some doubt; see the notes after the results.", "values": {"electron_mass_mₑ": 0.18, "electron_masses_by_direction_mₑ": {"along b": 0.12, "at 9° from the normal to the bc plane": 0.19, "at 9° from c": 0.28}, "electron_density_of_states_mass_mₑ": 0.18, "effective_density_of_conduction_states_at_300_K_per_cm3": 1.8e+18, "conduction_bottom_at": "Γ", "distance_to_the_next_conduction_band_eV": 0.86, "hole_mass_mₑ": 0.72, "hole_masses_by_direction_mₑ": {"along b": 0.26, "along a": 3.1, "normal to the ab plane": 14}, "hole_density_of_states_mass_mₑ": 1.9, "effective_density_of_valence_states_at_300_K_per_cm3": 6.5e+19, "valence_top_at": "zone-boundary point k = (0, 0, 0.5)", "distance_to_the_next_valence_band_eV": 0.08}, "structure": {"cell": {"a": 13.807, "b": 4.305, "c": 9.829, "beta": 98.97}, "sites": [["Rb", "4i", 0.1599, 0, 0.1625], ["Cd", "4i", 0.1784, 0, 0.572], ["In", "4i", 0.4527, 0, 0.3079], ["P", "4i", 0.1195, 0, 0.8142], ["P", "4i", 0.3726, 0, 0.5657]], "relaxed_in": "r²SCAN+rVV10", "starting_structure": "a calculated one from the Alexandria database"}, "ground_state": {"method": "r²SCAN+rVV10", "program": "dft", "energy_above_hull_meV_per_atom": 77, "magnetic_order": "none"}, "notes_on_the_results": {"notes": ["The remaining notes are on the crystal's structure and ground state.", "The crystal lies 77 meV per atom above another structure of this formula, one from our own calculations in space group C2/m too but with its atoms arranged differently.", "At its size, the gap in r²SCAN+rVV10 is typically 20 to 40% too narrow, by our tests, and can be under half the real one."]}, "run_times": {"this_property": ["r²SCAN+rVV10 single point with band energies, 6 runs (10 atoms, 96 k-points): from 9 s (bands at 58 k-points) to 19 s (bands at 320 k-points) on 16 vCPUs, summing to 82 s.", "BoltzTraP2, band interpolation and Boltzmann transport (10 atoms, 4 bands, 646 irreducible k-points): 28 s on 4 vCPUs (AMD EPYC).", "Together these used 24 vCPU-minutes."]}}